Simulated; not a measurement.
{"formula": "CsHg5Cl11", "space_group": "C2/m", "property": "spin–orbit splittings at the band edges", "method": {"name": "r²SCAN with spin–orbit coupling", "program": "dft", "known_error": "In our tests on 11 semiconductors with no atom heavier than tellurium, r²SCAN's split-off energies were typically 5% under the measured ones (in Carrier and Wei, arXiv:cond-mat/0403409), while its gaps are usually too narrow, and its spin splittings have had only one test against measurement (Sakano et al., arXiv:1205.3005)."}, "notes": ["The bands, and so the gap, were made self-consistent with spin–orbit coupling, with no atom moved.", "The crystal has an inversion, which with time reversal keeps every level twofold, so no band's spins are split.", "Coordinates of k are in the reciprocal axes of the conventional cell.", "The remaining notes are on the crystal's structure and ground state.", "The gap of a halide in r²SCAN+rVV10 is typically 25 to 35% too narrow, by our tests."], "values": {"r²SCAN_gap_without_the_coupling_eV": 3.08, "r²SCAN_gap_with_the_coupling_eV": 3.05, "valence_top_at": "zone-boundary point k = (0, 1, 0)", "conduction_bottom_at": "Γ", "valence_spin_splitting_meV": 0, "valence_spin_splitting_coefficient_α_eV_Å": 0, "conduction_spin_splitting_meV": 0, "conduction_spin_splitting_coefficient_α_eV_Å": 0}, "structure": {"cell": {"a": 11.666, "b": 13.979, "c": 6.624, "beta": 119.34}, "sites": [["Cs", "2a", 0, 0, 0], ["Hg", "2b", 0, 0.5, 0], ["Hg", "8j", 0.186, 0.1706, 0.6863], ["Cl", "2c", 0, 0, 0.5], ["Cl", "4i", 0.3476, 0, 0.6072], ["Cl", "8j", 0.0768, 0.2247, 0.3022], ["Cl", "8j", 0.204, 0.3757, 0.9256]], "relaxed_in": "r²SCAN+rVV10", "starting_structure": "a measured one from the Crystallography Open Database"}, "ground_state": {"method": "r²SCAN+rVV10", "program": "dft", "energy_above_hull_meV_per_atom": 0, "magnetic_order": "none"}, "notes_on_the_results": {"notes": ["Without the coupling, neither edge is a threefold level that lies clear of the other bands, so no split-off energy is given."]}, "run_times": {"this_property": ["r²SCAN single point (17 atoms, 24 k-points): 14 s on 4 vCPUs (AMD EPYC).", "r²SCAN single point (17 atoms, 90 k-points): 11 s on 16 vCPUs (AMD EPYC).", "r²SCAN single point with band energies (17 atoms, 24 k-points, bands at 67 k-points): 18 s on 16 vCPUs (AMD EPYC).", "r²SCAN single point with band energies (17 atoms, 24 k-points, bands at 10 k-points): 18 s on 4 vCPUs (AMD EPYC).", "r²SCAN+SOC single point with band energies (17 atoms, 24 k-points, with a search for the band edges over many further k-points): 27 s on 16 vCPUs (AMD EPYC).", "Together these used 17 vCPU-minutes."]}}